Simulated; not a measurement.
{"formula": "MnSn", "space_group": "P6/mmm", "property": "electric field gradients and quadrupole couplings", "method": {"name": "r²SCAN", "program": "dft", "known_error": "In our tests on 74 crystals, none a known magnet or with a U, 83 quadrupole couplings lay typically 10% from the measured ones, but small ones can be far off, and in four salts with nearly degenerate d orbitals Fe's Mössbauer splittings were mostly 1.6 to 3 times too large."}, "notes": ["The gradients are for atoms at rest. Vzz is the tensor's principal value of largest size. A coupling is the size of eQVzz/h, for the isotope's tabulated quadrupole moment Q (Stone, IAEA, INDC(NDS)-0833, 2021). A site's number counts its element's sites in the structure's order.", "Spin–orbit coupling is left out, which can move the gradients at and beside Sn. In our tests it moved some heavy elements' by next to nothing, and Bi's in Bi₂Se₃ by over half.", "The remaining notes are on the crystal's structure and ground state.", "r²SCAN puts grey tin, the reference for Sn, about 0.1 eV per atom too far below white tin, the metal (against the real difference in Mehl et al., arXiv:2010.07168). So a metal's formation energy can be about 0.1 eV too high for each Sn atom, as our fit to measured intermetallics also finds, with a wide scatter. That changes its energy above the hull only where elemental Sn is a competing phase.", "r²SCAN can give a metal moments that are too large, or that the real one lacks, and can choose the wrong order.", "r²SCAN's large moments on Mn made several metals' volumes over 5% too large in our tests."], "caution": "Some of these results are doubtful; see the notes after them.", "structure": {"cell": {"a": 5.524, "c": 4.559}, "sites": [["Mn", "3f", 0.5, 0, 0], ["Sn", "1a", 0, 0, 0], ["Sn", "2d", "1/3", "2/3", 0.5]], "relaxed_in": "r²SCAN", "starting_structure": "a calculated one from the Open Quantum Materials Database"}, "values": {"sites": {"Mn": {"Vzz_1e21_V_per_m2": 4.96, "asymmetry": 0.87, "Vzz_axis": "along c", "isotope": "55Mn", "quadrupole_coupling_size_MHz": 39.5, "highest_NQR_line_MHz": 10.7}, "Sn1": {"Vzz_1e21_V_per_m2": 35.8, "asymmetry": 0.07}, "Sn2": {"Vzz_1e21_V_per_m2": -22.5, "asymmetry": 0.16}}}, "ground_state": {"method": "r²SCAN", "program": "dft", "energy_above_hull_meV_per_atom": 10, "magnetic_order": "antiferromagnetic"}, "notes_on_the_results": {"notes": ["By Löwdin's projections, Mn's d orbitals hold 5.77 electrons, and dxy + dx²−y² − (dxz + dyz)/2 − dz² is +0.18, with z along the axis of Vzz. These counts move charge from anions to cations, so they compare only between sites with like neighbours, and to about 0.03 electron. A positive imbalance makes Vzz more positive, but uneven p orbitals, which aren't counted, often outweigh it.", "At Sn1 and Sn2, a coarser mesh of k-points may change the gradient by up to a quarter, or by 0.04 × 10²¹ V/m² where it is small.", "The gradients are those of the magnetic state, whose order, uneven filling of the orbitals or slight distortion can give a site a gradient or an asymmetry that the structure's symmetry forbids. Where it makes a site's atoms differ, the largest is given. Vzz runs from −22.5 to −21.1 at Sn2. An NQR line leaves out the hyperfine field of that order, which would split it.", "Where the asymmetry is near 1, Vzz's sign and axis say little.", "The remaining notes are on the crystal's structure and ground state.", "In its magnetic order, a distortion strains the crystal by up to 0.3% and shifts atoms by up to 0.05 Å, which is averaged out in the structure that is given."]}, "run_times": {"this_property": ["r²SCAN single point with electric field gradients, 2 runs (12 atoms, spin-polarised): 69 s (378 k-points) and 2.0 min (792 k-points) on 16 vCPUs (AMD EPYC).", "r²SCAN single point (12 atoms, 378 k-points, spin-polarised): 87 s on 16 vCPUs (AMD EPYC).", "Together these used 74 vCPU-minutes."]}}